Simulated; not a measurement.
{"fragment": "SiH2N(CH3)2", "formula": "SiC2H8N", "face": "CsCl-type RuSi(110)", "about": "Part of a network of reactions for the thermal atomic layer deposition of RuSi on itself. The slab was cut from the crystal at rev-vdW-DF2's lattice (a = 2.931 Å), and is 6.3 Å thick, with its lowest 50% of atoms held and Ru and Si outermost. In rev-vdW-DF2 it had the lowest surface energy of 8 endings of 5 low-index faces that aren't polar, each in its smallest cell, at chemical potentials midway between those of the film's equilibria with its two neighbouring solids. In rev-vdW-DF2's tests of this slab with Cl, CO and an adatom, a finer k-mesh than the energies' moved an energy of adsorption by up to 0.03 eV (1.5%), a wider cell (where the site was the same) by 0.02 eV (1.1%), and more held layers by 0.04 eV (2.2%), where the percentages are of those energies' mean size. The film is taken to be this form of the crystal, though it may grow in another, or be amorphous.", "method": "Plane-wave PAW DFT. rev-vdW-DF2 made the structures and vibrations, from starts that learned potentials proposed, and r²SCAN+rVV10, optB88-vdW and RPBE are single points on those structures. optB88-vdW is close kin to rev-vdW-DF2, so their agreement shows little, and RPBE has no dispersion, so it binds large fragments too weakly. A star marks what is adsorbed. Each fragment is alone in its cell on a clean face, where a film that grows is crowded and rough. Energies are electronic, with no zero-point energy unless they say so. The slab is Ru32Si32, with its lowest 32 atoms held, in a cell of 0.97 nm² by 25 Å, with a dipole correction. Its k-mesh is 2×2 shifted for structures and 3×3 for energies, which are extrapolated from a Gaussian smearing of 0.2 eV. Each energy had a search for lower electronic states. rev-vdW-DF2's also tested for a magnet, and the other methods have spin only where it found one. Free molecules and solids were relaxed in rev-vdW-DF2 too, in cells and meshes of their own, and each method has one cutoff for them and the slab. Atoms count as bonded within 1.22 times the sum of their covalent radii plus 0.1 Å, and hollows of different stacking aren't told apart. Wavenumbers are with the slab held still, so by the reduced mass the stretch of a bond to one of its atoms is too low, by up to about half where that atom is much the lighter.", "search": "The learned potential PET-MAD relaxed 112 starts, which were made by docking it at random sites. It then tried 64 changes to the lowest. Another learned potential relaxed 144 more starts. DFT relaxed 5 of the proposed structures.", "known_errors": ["Against 9 binding energies of H, O and small molecules on Ru, Rh and Ir, derived from measurements, the mean absolute error was 0.33 eV (29% of the mean size) in rev-vdW-DF2, 0.49 (43%) in r²SCAN+rVV10, 0.33 (29%) in optB88-vdW and 0.29 (25%) in RPBE. In rev-vdW-DF2, all of them were too strong. RPBE's error is mostly that of NH₃ and two alkanes, which it binds too weakly or not at all. In rev-vdW-DF2, 7 differences between them of over 0.2 eV (0.61 on average) were 25% off, and 100% had the right sign. So rev-vdW-DF2 missed our pass mark (0.2 eV and 25%, with differences under 50% off and 85% right in sign). Trends between faces are barely tested. No measured case had a halogen, a precursor or a large ligand, or was on Mo or a compound.", "A random 75 early fragments were searched again, about three times as hard and from another seed. In rev-vdW-DF2 that found a state over 0.1 eV lower (3% of a mean formation energy) in 6 of them, by at most 0.8 eV. The larger ones among them had had about 50 to 65 starts on PET-MAD, where later ones have 112."], "first_starts_that_became_something_else_on_PET-MAD": {"SiHN(CH3)2* + H*": 3, "SiN(CH3)2* + 2 H*": 1}, "formation_energy_eV": {"reaction": "2 CH4(g) + NH3(g) + SiH4(g) → SiH2N(CH3)2* + 3.5 H2(g)", "rev-vdW-DF2": -0.33, "r²SCAN+rVV10": -0.22, "optB88-vdW": -0.28, "RPBE": 1.28, "range": "1.61 eV, 305% of their mean size (0.11 eV without RPBE)", "signs": "differ, but only by RPBE's"}, "in_rev-vdW-DF2": {"bonded": "N to 1 Si; Si to 2 Ru and 1 Si; H to 1 Ru", "bonds_to_the_slab_Å": {"N5–Si(s)": [2.04], "Si10–Ru(s)": [2.35, 2.48], "Si10–Si(s)": [2.63], "H11–Ru(s)": [1.73]}, "own_bonds_Å": {"C1–N5": 1.48, "N5–C6": 1.48, "N5–Si10": 1.87, "Si10–H11": 1.74, "Si10–H12": 1.5}, "bader_charge_e": -0.03, "bader_charges_e": {"C1": 0.28, "N5": -1.49, "C6": 0.29, "Si10": 1.81}, "work_function_eV": {"clean": 5.14, "with_it": 4.05}, "d_band_centre_of_the_bonded_atoms_when_clean_eV": -1.33, "largest_move_of_a_slab_atom_Å": 0.48, "wavenumbers_cm-1": "99 113 151 196 211 232 249 310 327 367 435 508 554 600 737 891 1008 1024 1072 1103 1143 1206 1379 1407 1418 1428 1438 1447 1607 2084 2919 2923 2984 2987 3019 3036", "poses_and_their_eV_above_it_on_the_structures_mesh": [["N to 1 Si; Si to 2 Ru and 1 Si; H to 1 Ru", 0.0], ["N to 1 Ru; Si to 1 Ru", 0.24], ["Si to 2 Ru and 1 Si; H to 1 Ru", 0.24], ["Si to 2 Ru and 1 Si; H to 1 Ru", 0.29]], "structure_Å": "C1 0.00 0.00 3.16; H2 -0.29 0.16 4.21; H3 0.19 0.97 2.68; H4 0.92 -0.60 3.12; N5 -1.09 -0.71 2.45; C6 -1.40 -1.96 3.17; H7 -2.22 -2.49 2.68; H8 -0.51 -2.61 3.18; H9 -1.69 -1.73 4.21; Si10 -2.50 0.39 1.91; H11 -3.61 -0.93 1.73; H12 -3.14 0.88 3.18; Si(s) -0.76 -0.95 0.45; Ru(s) -1.77 1.43 -0.07; Ru(s) -3.44 -0.91 0.01"}, "run_times": ["a search for a fragment's poses with the learned potential PET-MAD (76 atoms): 305 s on 16 vCPUs (AMD EPYC).", "relaxations with a learned potential, and not DFT (76 atoms): 19 s on one shared H100.", "rev-vdW-DF2 relaxation of a slab, 6 runs (64 to 76 atoms): 22 to 233 s each on 16 vCPUs (AMD EPYC, Intel Xeon).", "rev-vdW-DF2 single point on a slab, with a search for lower electronic states, 3 runs (64 to 76 atoms): 13 to 350 s each on 16 vCPUs (AMD EPYC, Intel Xeon).", "r²SCAN+rVV10 single point on a slab, with a search for lower electronic states, 2 runs (64 to 76 atoms): 79 to 192 s each on 16 vCPUs (AMD EPYC, Intel Xeon).", "optB88-vdW single point on a slab, with a search for lower electronic states, 2 runs (64 to 76 atoms): 22 to 30 s each on 16 vCPUs (AMD EPYC).", "RPBE single point on a slab, with a search for lower electronic states, 2 runs (64 to 76 atoms): 19 to 24 s each on 16 vCPUs (AMD EPYC).", "rev-vdW-DF2 force constants of an adsorbate by finite differences in the DFT code, 2 runs (76 atoms): 336 to 366 s each on 16 vCPUs (AMD EPYC)."]}